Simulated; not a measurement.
{"formula": "Y5Pb3", "space_group": "P6_3/mcm", "property": "a structure, formation energy and energy above competing phases from up to four learned potentials", "method": {"name": "a look by learned potentials, starting from the crystal as relaxed in r²SCAN", "program": "UPET 0.3.1; MACE 0.3.16; ASE 3.30", "run_in": "the learned potential PET-OMATPES", "as_run": ["Learned potentials relaxed the crystal again, with its symmetry kept, so the structure and all values here come from their relaxations and not from DFT's. They give no moments and no gap. This is PET-OMATPES's structure."], "in_general": "Up to four learned potentials, and not DFT, relax the crystal, its elements and its likeliest competing phases: PET-MAD 1.6 and PET-OMATPES, which learned r²SCAN, and PET-OMat and MACE-MPA-0, which learned PBE. The first that suits it gives the values. None has dispersion or tells magnetic orders apart. For nine in ten dense, nonmagnetic crystals, volume was within 1% of r²SCAN's, and energy above competing phases within 25 meV per atom. ASE relaxes each structure, and our own scripts compare their energies. A gas is taken as a solid, with a fixed correction to r²SCAN's gas in the potentials that learned that functional."}, "notes": ["potential | learned from | space group | volume (Å³ per atom) | formation energy (eV per atom) | height above the lowest mixture (meV per atom)", "Fixed settings of the potentials' relaxations of a crystal and its competing phases, unless a run says otherwise: BFGS moves the atoms and the cell together, in steps of up to 0.15 Å, until the forces are under 0.003 eV/Å or ten energies in a row lie within 0.04 meV per atom. It stops after 300 steps, or fewer in a cell of over 20 atoms, and has then settled only if its energy moved by under 2 meV per atom in the last fifth of those steps."], "caution": "Some of these results are doubtful; see the notes after them.", "structure": {"cell": {"a": 9.032, "c": 6.662}, "sites": [["Y", "4d", "1/3", "2/3", 0], ["Y", "6g", 0.239, 0, 0.25], ["Pb", "6g", 0.6066, 0, 0.25]], "relaxed_in": "r²SCAN", "starting_structure": "a calculated one from the Materials Project"}, "values": {"volume_in_a_learned_potential_at_its_own_relaxed_structure_in_Å³_per_atom": 29.32, "formation_energy_in_a_learned_potential_at_its_own_relaxed_structures_in_eV_per_atom": -0.757, "energy_above_competing_phases_in_a_learned_potential_at_its_own_relaxed_structures_in_meV_per_atom": -69}, "notes_on_the_results": {"notes": ["Learned potentials relaxed the crystal again, with its symmetry kept, so the structure and all values here come from their relaxations and not from DFT's. They give no moments and no gap. This is PET-OMATPES's structure.", "Relaxed Y₅Pb₃: space group P6_3/mcm, 16 atoms in the primitive cell, 29.32 Å³ per atom, 7.55 g/cm³", "{\"group\": \"P6_3/mcm\", \"cell\": {\"a\": 9.009, \"c\": 6.673}, \"sites\": [[\"Y\", \"4d\", \"1/3\", \"2/3\", 0], [\"Y\", \"6g\", 0.2364, 0, 0.25], [\"Pb\", \"6g\", 0.6047, 0, 0.25]]}", "Neighbours: Y1 has 6 Pb at 3.23 Å and 8 Y (2 at 3.34 and 6 at 3.90 Å). Y2 has 5 Pb (2 at 3.10, 1 at 3.32 and 2 at 3.63 Å) and 10 Y (2 at 3.69, 4 at 3.90 and 4 at 3.96 Å). Pb has 9 Y at 3.10 to 3.63 Å. The shortest Pb–Pb distance is 3.83 Å.", "PET-OMATPES | r²SCAN | P6_3/mcm | 29.32 | −0.757 | −69", "PET-OMat | PBE | P6_3/mcm | 29.58 | −0.604 | −85", "MACE-MPA-0 | PBE | P6_3/mcm | 29.62 | −0.591 | −88", "Each potential's energies are on its own scale. It relaxed the elements too, and the listed phases that were likeliest to compete: 3 compounds of other formulas. In PET-OMATPES the energy above these competing phases is −69 meV per atom, which is the height above the mixture.", "PET-MAD is left out, since it learned from calculations without spin. Given the above, the following numbers count as no result, and can be far off. PET-MAD gave a volume of 29.46 Å³ per atom, a formation energy of −0.756 eV per atom and a height of −64 meV per atom above the lowest mixture.", "In each potential, the lowest mixture is 88% Y₄Pb₃ (structure by analogy, space group I-43d) and 12% elemental Y (space group P6_3/mmc), by atoms.", "Relaxing the crystal took 6 steps in PET-OMATPES (from PET-MAD's result), 11 steps in PET-OMat and 10 steps in MACE-MPA-0."]}, "run_times": {"this_calculation": ["The learned potentials MACE-MPA-0, PET-MAD, PET-OMat and PET-OMATPES, relaxation in each, 8 runs: from 20 s (2 atoms) to 45 s (36 atoms) on 4 vCPUs, summing to 3.8 min."]}}